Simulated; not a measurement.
{"what": "The least recoil energy that knocks W off a surface, as in sputtering and in the ion step of plasma atomic layer etching", "surface": "bare W(110), then modified (added O: 6 in the cell, or 7.1 per nm²)", "kick": "It's given to the W atom, along the outward normal.", "series": "Other records change the material, its ending, the modifier, its coverage, the kicked atoms or the angle.", "method": "Born–Oppenheimer molecular dynamics in plane-wave PAW DFT, with r²SCAN in VASP, a cutoff of 400 eV and no dipole correction. It has a shifted 2×2 mesh, Gaussian smearing of 0.2 eV, whose free energy it follows, and the PAW files O and W.", "search": "The kicked atoms are given one common velocity, and the rest start still, at 0 K. Velocity Verlet moves them on VASP's forces, with no thermostat and a time step that keeps each move under about 0.1 Å. As bonds stretch, the electrons are solved again from spin-polarised starts, and a lower state is taken. A trial near the threshold then goes back to about where that state became the lower. The energy that it still gains is added to the outward motion of the kicked atoms and their ligands. A trial ends once the leading atom has turned back, or has come clear, with whatever it carries, by 2.5 Å more than the covalent radii's sum and at least 4 Å, or by 0.8 Å less once it's over the whole slab and pulled by under 0.2 eV/Å. One that does neither in 1.6 ps or 700 steps, or that nears the slab's next image, counts as not leaving. One that is clear counts as leaving if it has energy to spare. That is its kinetic energy along the normal, less the binding that remains and the numerical drift of the total energy, of which a hot molecule, or one with atoms that weren't kicked, is charged only its rise's share. The binding comes from the slab and the fragment calculated apart, each neutral and as it stands. Kicks are tried until one that takes it off and one that doesn't lie within 6%. That assumes that a stronger kick never does less, which can fail where the atom runs into others or can take them with it. Where that seemed likely, a weaker kick was tried too.", "limits": "This is one site and one direction, and counts only the first flight. What leaves is taken to be neutral, and the electrons stay in their lowest state that was found. Their total spin is free to change, which a real flight may be too quick for, and would then cost more. There are no vibrations, which would spread the threshold, and no spin–orbit coupling, which would lower it for a heavy open-shell atom. It isn't the ion energy at which sputtering begins, since an ion passes on only part of its energy, and that has to be turned outwards.", "check_against_measurements": "Three thresholds in r²SCAN were checked against electron-beam damage. A threshold's largest part is the energy to free an atom, which was checked by 24 elements' cohesive energies, without zero-point or spin–orbit terms. In r²SCAN those are a mean of 0.36 eV (6%) off, and the differences between elements 0.51 eV (25%), of which 94% have the right sign. The three thresholds meet the marks that were set beforehand, but those differences miss theirs, of 20%, so a comparison between elemental solids is rough. W's own cohesive energy is 8.06 eV, 9.4% under the measured one (Kittel, 2005). Its bonds to other elements weren't checked.", "slab": "W₆₀O₆, over 85 Å². The slab was cut from the bulk crystal, with 5 atomic layers. The lowest 2 are held at the bulk's places. The modified layer is the lowest, in r²SCAN+rVV10 in our DFT code, of those that learned potentials proposed after 11,286 trial structures. A plasma leaves a layer that is less ordered, and often thicker. Its lattice is r²SCAN+rVV10's, from our DFT code. Its free atoms were relaxed in r²SCAN in VASP, to a largest force of 0.03 eV/Å.", "threshold_in_r²SCAN": {"eV": 13.5, "between_eV": [13.36, 14.09], "found": "where the spare energy vanishes, by interpolation", "the_W_leaves_just_above_it_as": "W", "ratio_to_the_frozen_removal_energy": 1.19}, "the_kicked_atoms": {"about": "In r²SCAN, before the kick. Bonds are judged by distance, up to 1.25 times the covalent radii's sum, but none is counted between a compound's cations, and only one for an H on a non-metal. Bader's charges scatter by about 0.1 e between like atoms.", "kicked_mass_Da": 183.8, "depth_of_the_W_under_the_highest_atom_Å": 1.15, "bonds_to_the_rest_Å": {"W–W": [2.61, 2.7, 2.74, 2.74, 2.76, 2.87, 3.12, 3.15, 3.18, 3.19], "W–O": [2.05, 2.07]}, "in_the_way": "Going straight, a kicked W would pass 1.69 Å from O 63. They're 2.05 Å apart at rest, and their covalent radii sum to 2.28. So it probably has to squeeze past, and the threshold may not be a measure of its bonds alone.", "Bader_charges_e": {"the_kicked_W": 0.57, "mean_of_the_atoms_that_hold_it": {"O": -1.04, "W": 0.27}}}, "frozen_removal_energy": {"about": "The energy to take the kicked atoms far away with every atom frozen, theirs and the slab's, as single points on the r²SCAN structure. The slab and the free atoms are each neutral, and each the lowest that a few starting spins led to. The other methods start from r²SCAN's electronic states, and only rVV10 has long-range dispersion. Nothing relaxes, so it's more than a desorption energy.", "eV": {"r²SCAN": 11.37, "r²SCAN+rVV10": 11.79, "PBEsol": 12.61, "RPBE": 10.35}, "the_methods": "agree that it costs energy", "spread_eV": 2.26, "spread_%_of_r²SCAN's": 19.9, "moments_in_r²SCAN_μB": {"free W": 6, "the slab that is left": 0.06}, "note": "That is r²SCAN's lowest state of the free atom, but the real one's has 4 unpaired electrons, by ASE's table."}, "trials_in_r²SCAN": [{"kick_eV": 13.36, "outcome": "W comes clear, but would fall back", "after_fs": 478, "steps_calculated": 166, "highest_rise_Å": 5.0, "kinetic_energy_along_the_normal_eV": 0.04, "binding_that_remains_eV": 0.17, "spare_eV": -0.17, "gained_by_changes_of_spin_state_eV": 0.01, "drift_of_the_total_energy_%_of_the_kick": 0.3}, {"kick_eV": 14.09, "outcome": "W leaves", "after_fs": 295, "steps_calculated": 106, "highest_rise_Å": 5.09, "kinetic_energy_along_the_normal_eV": 0.72, "binding_that_remains_eV": 0.21, "spare_eV": 0.5, "gained_by_changes_of_spin_state_eV": 0.01, "drift_of_the_total_energy_%_of_the_kick": 0.1}, {"kick_eV": 14.96, "outcome": "W leaves", "after_fs": 240, "steps_calculated": 88, "highest_rise_Å": 5.03, "kinetic_energy_along_the_normal_eV": 1.5, "binding_that_remains_eV": 0.17, "spare_eV": 1.3, "gained_by_changes_of_spin_state_eV": 0.01, "drift_of_the_total_energy_%_of_the_kick": 0.2}, {"kick_eV": 16.22, "outcome": "W leaves", "after_fs": 201, "steps_calculated": 76, "highest_rise_Å": 4.95, "kinetic_energy_along_the_normal_eV": 2.52, "binding_that_remains_eV": 0.24, "spare_eV": 2.15, "gained_by_changes_of_spin_state_eV": 0.01, "drift_of_the_total_energy_%_of_the_kick": 0.8}], "the_slowest_flight_that_left": {"about": "In r²SCAN, after the kick of 14.09 eV. The rise, the kinetic energy and the pull are along the normal, for the centre of mass of the kicked atoms with any ligands that hung on them, less any that have broken away. Their moment is that within the PAW spheres, which hold only part of it.", "columns": ["fs", "rise_Å", "kinetic_energy_eV", "the_cell's_potential_energy_eV", "pull_back_eV_per_Å", "moment_μB"], "rows": [[14.88, 0.56, 12.01, 1.68, 5.34, 0.0], [28.01, 1.0, 10.12, 3.21, 3.09, 0.67], [45.08, 1.54, 8.65, 5.11, 2.85, 2.12], [63.06, 2.05, 6.93, 5.77, 3.64, 2.37], [81.06, 2.51, 5.28, 7.72, 4.0, 2.66], [105.05, 3.0, 3.01, 10.0, 4.03, 3.65], [140.06, 3.53, 1.61, 10.99, 1.58, 4.25], [182.01, 4.02, 1.11, 11.85, 0.96, 4.38], [232.31, 4.52, 0.84, 11.78, 0.29, 4.5], [286.3, 5.01, 0.73, 11.61, 0.15, 4.52]], "hardest_pull_eV_per_Å": 5.44, "at_a_rise_of_Å": 0.47, "as_W_comes_clear": {"angle_from_the_normal_deg": 30, "kinetic_energy_of_its_sideways_motion_eV": 0.24, "kinetic_energy_of_the_slab_eV": 1.31, "largest_move_of_an_atom_of_the_slab_Å": 0.57}}, "least_energy_of_a_particle_that_could_give_the_kick": {"about": "By the kinematics of one elastic head-on collision, from the r²SCAN threshold. They hold only for one direct hit from behind the atom, as by an electron that has crossed a thin foil, and aren't thresholds for a plasma's ions.", "an_ion_eV": {"He": 162.0, "Ne": 38.0, "Ar": 23.1, "Kr": 15.7, "Xe": 13.9}, "an_electron_keV": 681.0}, "tests_of_the_method": {"The frozen removal energy in r²SCAN on a shifted 4×4 mesh": {"eV": 11.55, "difference_eV": 0.18, "difference_%": 1.6}}, "structure": {"about": "In Å, with atoms counted from 0.", "cell": [[10.485, 0.0, 0.0], [-3.813, 8.088, 0.0], [0.0, 0.0, 24.1]], "symbols": ["W", "W", "W", "W", "W", "W", "W", "W", "W", "W", "W", "W", "W", "W", "W", "W", "W", "W", "W", "W", "W", "W", "W", "W", "W", "W", "W", "W", "W", "W", "W", "W", "W", "W", "W", "W", "W", "W", "W", "W", "W", "W", "W", "W", "W", "W", "W", "W", "W", "W", "W", "W", "W", "W", "W", "W", "W", "W", "W", "W", "O", "O", "O", "O", "O", "O"], "positions": [[-0.477, 4.718, 2.0], [0.0, 7.414, 2.0], [1.43, 0.674, 2.0], [1.906, 3.37, 2.0], [2.383, 6.066, 2.0], [4.289, 2.022, 2.0], [4.766, 4.718, 2.0], [5.242, 7.414, 2.0], [6.672, 0.674, 2.0], [7.149, 3.37, 2.0], [-2.86, 6.066, 2.0], [-0.953, 2.022, 2.0], [0.953, 5.392, 4.235], [5.242, 0.0, 4.235], [2.86, 1.348, 4.235], [3.336, 4.044, 4.235], [3.813, 6.74, 4.235], [5.719, 2.696, 4.235], [6.196, 5.392, 4.235], [0.0, 0.0, 4.235], [8.102, 1.348, 4.235], [-1.906, 4.044, 4.235], [-1.43, 6.74, 4.235], [0.477, 2.696, 4.235], [2.388, 6.076, 6.473], [6.677, 0.684, 6.473], [4.295, 2.014, 6.468], [4.772, 4.71, 6.468], [5.248, 7.406, 6.468], [7.154, 3.38, 6.473], [-2.854, 6.076, 6.473], [1.435, 0.684, 6.473], [-0.947, 2.014, 6.468], [-0.471, 4.71, 6.468], [0.006, 7.406, 6.468], [1.911, 3.38, 6.473], [3.82, 6.717, 8.686], [8.109, 1.325, 8.686], [5.72, 2.678, 8.728], [6.197, 5.374, 8.728], [0.001, -0.018, 8.728], [-1.899, 4.021, 8.686], [-1.422, 6.717, 8.686], [2.867, 1.325, 8.686], [0.478, 2.678, 8.728], [0.954, 5.374, 8.728], [5.244, -0.018, 8.728], [3.343, 4.021, 8.686], [5.242, 7.457, 10.93], [-0.953, 2.066, 10.93], [7.203, 3.252, 10.883], [-2.806, 5.948, 10.883], [1.484, 0.556, 10.883], [-0.477, 4.761, 10.93], [0.0, 7.458, 10.93], [4.289, 2.066, 10.93], [1.96, 3.252, 10.883], [2.437, 5.948, 10.883], [6.726, 0.556, 10.883], [4.766, 4.762, 10.929], [5.534, 3.251, 12.076], [0.291, 3.251, 12.076], [6.487, 8.643, 12.076], [6.01, 5.947, 12.076], [5.057, 0.555, 12.076], [0.768, 5.947, 12.076]], "held_atoms": [0, 1, 2, 3, 4, 5, 6, 7, 8, 9, 10, 11, 12, 13, 14, 15, 16, 17, 18, 19, 20, 21, 22, 23], "kicked_atoms": [48], "direction_of_the_kick": [0, 0, 1], "moves_of_over_0.2_Å_by_the_end_of_the_trial_at_14.09_eV": {"W 48": [0.44, 0.85, 5.09], "W 58": [-0.14, -0.12, -0.16], "O 61": [0.08, 0.18, 0.14], "O 62": [0.31, 0.44, 0.2], "O 63": [0.16, -0.43, 0.19]}}, "run_times": ["r²SCAN relaxation in VASP (66 atoms): 1,039 s on 32 vCPUs (AMD EPYC).", "single point in VASP (r²SCAN), 8 runs (65 to 66 atoms): 324 to 1,064 s each on 32 vCPUs (AMD EPYC, Intel Xeon).", "single points of a free atom or molecule in VASP, in several spin states (r²SCAN) (1 atoms): 588 s on 16 vCPUs (AMD EPYC).", "a leg of a r²SCAN trajectory in VASP, 20 runs (66 atoms): 1,806 to 10,303 s each on 32 vCPUs (AMD EPYC, Intel Xeon).", "single points in VASP (r²SCAN, r²SCAN+rVV10, PBEsol, RPBE), 2 runs (65 to 66 atoms): 350 to 395 s each on 32 vCPUs (AMD EPYC).", "single points of a free atom or molecule in VASP, in several spin states (r²SCAN, r²SCAN+rVV10, PBEsol, RPBE) (1 atoms): 1,094 s on 16 vCPUs (AMD EPYC).", "r²SCAN single point in VASP, with Bader's charges by critic2 (66 atoms): 303 s on 32 vCPUs (AMD EPYC)."]}